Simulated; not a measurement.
{"formula": "Nb3Ni3C", "space_group": "Fd-3m", "property": "orbital make-up of the electronic states", "method": {"name": "r²SCAN, with Löwdin's projections of the states", "program": "our DFT code", "known_error": "In our tests on 61 crystals, our DFT code and VASP agreed within 0.05 eV on a centre and 1 point on a share nine times in ten, but another choice of orbitals often changes a share by 10 to 60% of itself, and typically moves a centre by 0.1 eV, or by 0.3 for an early metal's d and 0.7 for a metal's p."}, "notes": ["Our DFT code projects the states on free atoms' orbitals, made orthogonal by Löwdin's method, and our own script averages over energy, so counts and shares are approximate.", "A shell's centre is the mean energy of the middle 80% of its filled states, over all its element's atoms, and its marks are the means around their 10% and 90% points. Its count includes its share of the bonds, so a formally empty shell has one too.", "Energies are from the Fermi level, and states are counted down to −12 eV, or −17 for Nb 4d and C 2p. A shell may have gaps between its marks, so its centre is a mean and needn't be a level. Weight in a distant band can pull a mark far out, and the centre too.", "Densities of states are of both spins, and are converged to about 5%, except beside narrow peaks and in dips. Those at the Fermi level are averaged over about 0.1 eV, so beside a steep edge they take in its tail.", "The rest of the states lies in shells that aren't named, such as most elements' outer s, or in no orbital, as between the atoms. Most metals' empty p shells aren't projected on, so their neighbours' counts and shares take in part of that weight."], "caution": "The crystal's structure or ground state is in some doubt; see the notes after the results.", "values": {"filled_shells": {"Nb 4d": {"electrons_per_atom": 4.2, "centre_eV": -2.97, "lower_mark_eV": -6.3, "upper_mark_eV": -0.5}, "Ni 3d": {"electrons_per_atom": 8.8, "centre_eV": -2.24, "lower_mark_eV": -3.7, "upper_mark_eV": -0.7}, "C 2p": {"electrons_per_atom": 3.2, "centre_eV": -4.54, "lower_mark_eV": -6.1, "upper_mark_eV": -2.3}}, "states_at_the_fermi_level_per_eV_per_atom": 0.9, "mean_states_per_eV_per_atom_in_ranges_from_the_fermi_level": {"−1.5 to 0 eV": 1.08, "−0.3 to 0 eV": 0.88, "0 to 0.3 eV": 1.12, "0 to 1.5 eV": 0.78}, "shares_at_the_fermi_level_percent": {"Nb 4d": 49, "Ni 3d": 39, "C 2p": 2, "the rest": 10}, "states_at_the_fermi_level_per_eV_per_atom_of_its_element": {"Nb 4d": 1.02, "Ni 3d": 0.82, "C 2p": 0.11}}, "structure": {"origin_choice": 2, "cell": {"a": 11.315}, "sites": [["Nb", "48f", 0.4289, 0.125, 0.125], ["Ni", "16c", 0, 0, 0], ["Ni", "32e", 0.2056, 0.2056, 0.2056], ["C", "16d", 0.5, 0.5, 0.5]], "relaxed_in": "r²SCAN", "starting_structure": "a calculated one from the Materials Project"}, "ground_state": {"method": "r²SCAN", "program": "our DFT code", "energy_above_hull_meV_per_atom": 87, "magnetic_order": "ferromagnetic"}, "notes_on_the_results": {"notes": ["Within 1.5 eV of the Fermi level the density of states, per eV and atom and averaged over about 0.1 eV, is highest (1.47) at −1.20 eV. Within 1.5 eV of the Fermi level it is lowest (0.38) at the upper end of that range.", "The remaining notes are on the crystal's structure and ground state.", "DFT often gives a metal weak moments that the real one lacks, so this one's may not be real."]}, "run_times": {"this_property": ["Our DFT code, r²SCAN single point with density of states (28 atoms, 6×6×6 k-mesh, 10×10×10 k-mesh for the density of states, spin-polarised): 2.4 min on 16 vCPUs (AMD EPYC)."]}}